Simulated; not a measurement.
{"material": "amorphous SiO₂/largely crystalline HfO₂ with an oxide layer of 50% In and 50% Sc", "family": "dipole layers between amorphous silica and largely crystalline hafnia", "design": {"dopant": "In", "codopant": "Sc", "share": 50}, "added_cations_1e14_per_cm2": {"In": 3.63, "Sc": 3.63}, "method": "Learned potentials made this structure. NEP89 quenched the two films, and PET-MAD relaxed them, and then, with every mass set to 25 u, melted the middle of the stack at 5000 K, held it at 3200 K for 4.5 ps, cooled it to 1400 K in 9 ps and then to 100 K, and relaxed it. r²SCAN at 500 eV (PAW, Γ point, dipole correction) then relaxed it for up to 12 steps, towards 0.12 eV/Å. Atoms tagged 0 stayed where the potentials put them, and those tagged 2 moved as one body. The undoped stacks' and crystalline oxides' values were calculated beforehand in the DFT code, with the same PAW files. A threshold shift is the vacuum step of a blank, which is the same stack with a layer of HfO₂, less this stack's.", "check_against_measurements": "This method missed its check: for six elements, differences between mean shifts were 0.32 V off, where 0.25 was allowed and predicting no change gives 0.44. That supports a large change's direction, and not its size. The other quantities are unchecked. No measured shift was compared for In. Measured with Sc alone, in other stacks: −0.05 V for a whole film of its oxide, with fixed charge taken out (Adachi et al., ECS Transactions 11(4), 157, 2007).", "limits": "There is no silicon channel, gate metal or fixed charge, and the layer was put at the interface by hand. The potentials have no explicit long-range electrostatics. PET-MAD's energies favour large dipoles more than r²SCAN's do, so it probably exaggerates differences between layers. The slab's free faces can set its gap. The melt's height is fixed by an assumed volume for each oxide, which the added thickness mostly repeats.", "note": "This is one small glass. Its step scatters from glass to glass by 0.6 to 1.2 V, depending on the layer, so only the mean of many is a prediction. A state's shares are as the DFT code divides it among the atoms, and another division would give other shares.", "zero_of_the_shifts": "The blank only adds HfO₂ to HfO₂, which should shift nothing, yet its vacuum step lies 0.26 ± 0.05 V from that of the stack with no layer, for an unknown cause. So the zero of these shifts is unsure by about that much, and those from the blank were mostly more negative than the measured ones. This layer's mean shift is negative from the blank and positive from the stack with no layer, so the calculation doesn't show which way it moves a threshold.", "threshold_shift_of_all_cells_V": {"mean": -0.08, "standard_error": 0.066, "cells": 127, "mean_from_the_stack_with_no_layer": 0.192}, "r2SCAN": {"vacuum_step_hafnia_less_silica_eV": -1.78, "slab_gap_eV": 3.071, "highest_filled_state_shares": {"Si": 0.02, "O": 0.95, "Hf": 0.0, "Sc": 0.03, "In": 0.01}, "lowest_empty_state_shares": {"Si": 0.02, "O": 0.53, "Hf": 0.1, "Sc": 0.06, "In": 0.29}, "threshold_shift_V": 0.307, "largest_force_left_eV_per_angstrom": 0.882, "dopants": {"In": {"effective_coordination_number": 4.49, "oxygen_bond_angstrom": 2.13, "share_of_its_oxygens_on_Si": 0.24, "share_of_its_oxygens_on_Hf": 0.59}, "Sc": {"effective_coordination_number": 4.88, "oxygen_bond_angstrom": 2.065, "share_of_its_oxygens_on_Si": 0.29, "share_of_its_oxygens_on_Hf": 0.53}}, "Si_O_Si_bridges": 44, "oxygens_on_one_Si": 8, "O_O_bonds": 0}, "structure_from_the_learned_potentials": {"cell_angstrom": [10.5, 10.5, 29.0], "elements": "Si Si O O O O O Si O O Si O O O Si O O O Si O O Si Si O O O O Si O O O O Si O Si O Si O Si O O O O O Si O Si Si Si O O Si Si O O O O O O Si O O O O O Si O Si Si O Si O O O O Hf O Hf Hf Hf O O O O O O Hf Hf Hf O O O Hf Hf Hf O O O O O Hf O O O O Hf Hf O O Hf O Hf O O O Hf Hf O O O Hf Hf O O Hf O Hf Hf O Hf O Hf O O O O O O O O O O O O Sc O Sc In O O O Sc In O O O Sc O In O O O In O", "tags": "00011101010000001100100100011011000111101101111110000000010110110001011022212212211211211212211211212222111122221212121212111122212211111111222211111111111111111111", "positions_angstrom": [[7.484, 8.54, 6.349], [7.099, 0.85, 6.338], [1.597, 6.34, 6.007], [3.656, 2.216, 13.045], [4.115, 6.809, 11.46], [8.252, 10.329, 11.869], [4.735, 9.194, 9.016], [2.198, 9.565, 11.628], [6.748, 2.186, 5.472], [10.012, 1.773, 11.399], [2.865, 2.581, 6.474], [6.34, 3.605, 7.582], [8.898, 7.745, 6.396], [1.711, 3.65, 6.038], [1.023, 4.974, 6.649], [5.766, 0.5, 7.238], [1.174, 3.96, 14.655], [5.798, 8.868, 11.781], [5.43, 6.338, 6.113], [4.28, 2.982, 5.834], [4.079, 9.486, 16.154], [6.027, 9.98, 8.488], [9.657, 0.68, 8.168], [7.63, 3.159, 11.851], [5.428, 6.012, 7.728], [2.886, 7.628, 7.964], [1.308, 4.886, 8.251], [2.904, 5.725, 11.24], [1.51, 6.289, 10.538], [9.919, 5.189, 6.457], [6.686, 0.08, 9.827], [1.689, 6.556, 15.009], [6.574, 5.019, 8.365], [10.076, 2.051, 8.962], [5.82, 3.424, 6.041], [1.692, 2.755, 10.334], [6.636, 10.226, 11.409], [2.493, 5.216, 12.727], [2.222, 5.163, 14.362], [6.456, 7.503, 5.683], [4.332, 2.272, 10.362], [10.167, 4.448, 10.136], [7.07, 8.876, 7.898], [3.642, 4.808, 15.106], [4.573, 7.989, 12.512], [6.513, 4.773, 9.963], [6.97, 4.597, 11.534], [4.2, 1.456, 11.766], [9.745, 0.156, 11.136], [3.097, 2.569, 8.074], [2.08, 8.963, 5.878], [1.762, 10.338, 6.708], [2.645, 7.499, 6.359], [8.332, 1.097, 7.358], [2.472, 10.2, 8.152], [7.482, 9.965, 5.538], [10.321, 6.966, 8.408], [2.37, 8.727, 10.26], [4.007, 6.961, 5.67], [0.517, 5.714, 9.404], [3.042, 0.398, 11.391], [2.395, 1.121, 5.954], [9.596, 10.233, 9.54], [3.431, 4.628, 10.142], [0.201, 0.15, 7.038], [9.241, 6.435, 7.286], [7.943, 5.784, 7.978], [0.084, 2.842, 10.248], [3.154, 8.936, 8.886], [0.565, 9.873, 11.82], [3.122, 3.092, 9.646], [5.884, 4.93, 5.385], [5.537, 4.259, 21.598], [5.539, 7.76, 21.592], [8.065, 0.766, 21.792], [0.103, 7.855, 19.404], [8.062, 7.764, 21.789], [4.281, 0.759, 23.176], [5.237, 0.724, 19.487], [9.53, 4.262, 23.188], [2.811, 7.756, 21.783], [7.772, 5.899, 12.086], [6.622, 5.979, 19.989], [0.29, 0.772, 21.594], [4.04, 4.237, 18.008], [1.534, 4.296, 18.005], [4.282, 4.257, 23.181], [7.997, 2.531, 18.353], [2.745, 9.705, 17.613], [5.57, 2.511, 23.555], [9.207, 0.756, 17.792], [0.286, 4.26, 21.604], [9.531, 7.763, 23.176], [8.092, 5.99, 17.51], [0.06, 4.325, 19.398], [3.131, 2.505, 23.61], [1.424, 9.583, 19.759], [9.432, 2.527, 19.744], [0.322, 9.514, 23.538], [6.897, 9.45, 16.264], [1.699, 9.51, 22.071], [0.288, 7.758, 21.594], [2.815, 0.762, 21.785], [3.132, 9.507, 23.596], [1.415, 6.036, 19.92], [0.088, 0.723, 19.496], [5.46, 4.312, 19.509], [9.586, 6.094, 16.135], [8.381, 6.018, 23.609], [9.534, 0.763, 23.179], [5.541, 0.77, 21.596], [1.695, 2.51, 22.084], [4.16, 9.472, 19.179], [5.57, 9.51, 23.543], [4.18, 2.463, 19.835], [6.947, 6.012, 22.081], [2.794, 2.634, 18.4], [8.062, 4.263, 21.801], [4.115, 6.018, 19.877], [3.132, 6.012, 23.607], [5.396, 7.651, 19.462], [6.949, 9.514, 22.079], [1.455, 2.489, 19.938], [4.349, 7.218, 17.645], [7.916, 9.501, 18.161], [6.71, 2.552, 19.956], [4.279, 7.757, 23.171], [1.694, 6.007, 22.083], [8.383, 9.513, 23.607], [2.869, 5.94, 18.342], [0.321, 6.014, 23.555], [6.946, 2.513, 22.086], [1.646, 7.669, 17.883], [9.371, 3.88, 17.582], [6.638, 9.548, 19.877], [6.908, 4.271, 17.997], [6.647, 0.917, 17.99], [6.941, 7.661, 18.128], [9.445, 1.959, 14.999], [9.474, 8.212, 17.624], [8.383, 2.512, 23.615], [5.57, 6.011, 23.548], [0.322, 2.509, 23.558], [2.811, 4.258, 21.798], [7.857, 2.438, 13.67], [1.426, 1.005, 17.792], [6.928, 5.93, 13.859], [9.855, 4.11, 15.46], [5.723, 0.878, 12.13], [3.117, 8.78, 12.761], [5.277, 7.478, 13.907], [0.489, 7.573, 16.145], [4.751, 3.462, 14.131], [5.738, 4.664, 12.728], [1.14, 9.533, 16.068], [8.008, 4.214, 14.457], [5.546, 7.863, 16.047], [6.139, 2.062, 14.893], [0.02, 0.691, 16.08], [6.883, 6.379, 15.875], [9.46, 6.051, 19.193], [9.373, 9.548, 19.744], [5.524, 0.54, 16.107], [3.974, 1.083, 17.662]]}, "structure_after_r2SCAN": {"cell_angstrom": [10.5, 10.5, 29.0], "elements": "Si Si O O O O O Si O O Si O O O Si O O O Si O O Si Si O O O O Si O O O O Si O Si O Si O Si O O O O O Si O Si Si Si O O Si Si O O O O O O Si O O O O O Si O Si Si O Si O O O O Hf O Hf Hf Hf O O O O O O Hf Hf Hf O O O Hf Hf Hf O O O O O Hf O O O O Hf Hf O O Hf O Hf O O O Hf Hf O O O Hf Hf O O Hf O Hf Hf O Hf O Hf O O O O O O O O O O O O Sc O Sc In O O O Sc In O O O Sc O In O O O In O", "tags": "00011101010000001100100100011011000111101101111110000000010110110001011022212212211211211212211211212222111122221212121212111122212211111111222211111111111111111111", "positions_angstrom": [[7.484, 8.54, 6.349], [7.099, 0.85, 6.338], [1.597, 6.34, 6.007], [4.162, 2.365, 13.477], [4.21, 6.845, 11.026], [8.272, 10.351, 11.813], [4.735, 9.194, 9.016], [2.249, 9.638, 11.757], [6.748, 2.186, 5.472], [10.041, 1.767, 11.401], [2.865, 2.581, 6.474], [6.34, 3.605, 7.582], [8.898, 7.745, 6.396], [1.711, 3.65, 6.038], [1.023, 4.974, 6.649], [5.766, 0.5, 7.238], [1.336, 3.79, 14.197], [5.815, 8.954, 11.456], [5.43, 6.338, 6.113], [4.28, 2.982, 5.834], [4.085, 9.513, 15.158], [6.027, 9.98, 8.488], [9.657, 0.68, 8.168], [7.704, 3.157, 11.424], [5.428, 6.012, 7.728], [2.886, 7.628, 7.964], [1.308, 4.886, 8.251], [3.034, 5.729, 10.889], [1.595, 6.363, 10.393], [9.919, 5.189, 6.457], [6.685, 0.245, 9.754], [1.103, 6.391, 14.094], [6.574, 5.019, 8.365], [10.076, 2.051, 8.962], [5.82, 3.424, 6.041], [1.692, 2.748, 10.333], [6.669, 10.312, 11.31], [2.741, 5.033, 12.316], [2.144, 5.152, 13.824], [6.456, 7.503, 5.683], [4.22, 2.248, 10.585], [10.21, 4.47, 10.158], [7.07, 8.876, 7.898], [3.462, 5.373, 14.814], [4.68, 7.962, 12.121], [6.372, 4.794, 9.908], [7.081, 4.636, 11.331], [4.252, 1.571, 12.072], [9.788, 0.152, 11.114], [3.097, 2.569, 8.074], [2.08, 8.963, 5.878], [1.762, 10.338, 6.708], [2.645, 7.499, 6.359], [8.332, 1.097, 7.358], [2.472, 10.2, 8.152], [7.482, 9.965, 5.538], [10.321, 6.966, 8.408], [2.421, 8.977, 10.3], [4.007, 6.961, 5.67], [0.516, 5.728, 9.378], [2.969, 0.557, 12.038], [2.395, 1.121, 5.954], [9.637, 10.215, 9.53], [3.493, 4.606, 9.822], [0.201, 0.15, 7.038], [9.241, 6.435, 7.286], [7.943, 5.784, 7.978], [0.084, 2.854, 10.24], [3.154, 8.936, 8.886], [0.573, 9.867, 11.863], [3.127, 3.033, 9.641], [5.884, 4.93, 5.385], [5.338, 4.215, 20.643], [5.34, 7.715, 20.636], [7.865, 0.722, 20.837], [-0.1, 7.9, 18.468], [7.862, 7.72, 20.834], [4.081, 0.715, 22.22], [5.044, 0.685, 18.555], [9.331, 4.218, 22.232], [2.611, 7.712, 20.827], [7.98, 5.948, 11.63], [6.518, 5.884, 18.843], [0.09, 0.728, 20.639], [3.763, 4.119, 17.068], [1.225, 4.223, 17.007], [4.082, 4.213, 22.226], [7.789, 2.429, 17.394], [2.735, 9.488, 16.574], [5.371, 2.467, 22.6], [9.032, 0.762, 16.883], [0.087, 4.215, 20.649], [9.331, 7.718, 22.221], [7.601, 5.761, 16.918], [-0.157, 4.343, 18.501], [2.932, 2.461, 22.655], [1.195, 9.503, 18.934], [9.235, 2.491, 18.79], [0.123, 9.47, 22.583], [6.811, 9.496, 15.269], [1.499, 9.466, 21.116], [0.089, 7.714, 20.638], [2.615, 0.718, 20.83], [2.932, 9.463, 22.641], [1.288, 5.943, 18.956], [-0.124, 0.665, 18.581], [5.151, 4.168, 18.575], [9.024, 6.346, 15.332], [8.181, 5.973, 22.654], [9.334, 0.719, 22.224], [5.342, 0.725, 20.641], [1.495, 2.465, 21.129], [3.948, 9.464, 18.341], [5.371, 9.466, 22.588], [3.947, 2.415, 18.9], [6.747, 5.968, 21.125], [2.536, 2.511, 17.451], [7.863, 4.218, 20.846], [3.984, 5.954, 18.818], [2.933, 5.968, 22.652], [5.175, 7.683, 18.532], [6.75, 9.47, 21.124], [1.247, 2.468, 18.999], [3.953, 7.495, 16.786], [7.735, 9.55, 17.208], [6.504, 2.429, 19.037], [4.08, 7.713, 22.215], [1.495, 5.962, 21.128], [8.184, 9.469, 22.652], [2.65, 5.876, 17.314], [0.122, 5.97, 22.6], [6.747, 2.469, 21.131], [1.388, 7.576, 16.908], [9.009, 4.065, 16.821], [6.417, 9.479, 18.967], [6.512, 4.004, 17.091], [6.469, 0.786, 17.111], [6.698, 7.723, 17.117], [9.535, 2.097, 14.453], [9.491, 8.614, 16.658], [8.183, 2.468, 22.659], [5.371, 5.967, 22.592], [0.123, 2.465, 22.603], [2.612, 4.214, 20.843], [7.963, 2.52, 13.27], [1.285, 0.828, 16.95], [7.419, 6.108, 13.517], [10.051, 4.356, 14.94], [5.793, 0.87, 12.227], [3.241, 8.628, 12.625], [5.522, 7.412, 13.377], [0.141, 7.666, 15.258], [5.062, 4.056, 14.35], [6.014, 4.796, 12.626], [1.166, 9.467, 15.036], [8.343, 4.332, 13.83], [5.465, 7.871, 15.322], [6.451, 2.458, 14.791], [0.008, 0.592, 15.24], [6.239, 5.871, 15.388], [9.284, 6.141, 18.298], [9.115, 9.529, 18.881], [5.406, 0.658, 15.07], [3.814, 1.014, 16.732]]}, "run_times": ["melt and quench of 2 cells with the learned potential PET-MAD, 64 runs (164 atoms): 2,557 to 7,213 s each on 4 vCPUs (AMD EPYC, Intel Xeon).", "r²SCAN relaxation, 128 runs (164 atoms): 101 to 719 s each on 16 vCPUs (AMD EPYC, Intel Xeon).", "HSE06 single point, 4 runs (164 atoms): 594 to 761 s each on 16 vCPUs (AMD EPYC, Intel Xeon)."]}